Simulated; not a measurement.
{"formula": "Gd2Tl", "space_group": "P6_3/mmc", "property": "altermagnetism and spin splitting", "method": {"name": "r²SCAN", "program": "dft", "known_error": "Its classing of a given order agreed with a second analysis for all 137 antiferromagnets in our tests, so it is as sure as the calculated order and structure."}, "notes": ["The values leave out spin–orbit coupling.", "The remaining notes are on the crystal's structure and ground state.", "r²SCAN can choose the wrong magnetic order in a metal."], "caution": "The crystal's structure or ground state is in some doubt; see the notes after the results.", "structure": {"cell": {"a": 5.457, "c": 6.757}, "sites": [["Gd", "2a", 0, 0, 0], ["Gd", "2c", "1/3", "2/3", 0.25], ["Tl", "2d", "1/3", "2/3", 0.75]], "relaxed_in": "r²SCAN", "starting_structure": "a measured one from the Crystallography Open Database"}, "values": {"is_altermagnet": false, "largest_spin_moment_within_a_sphere_μB": 7.66, "best_other_order_less_best_altermagnet_meV_per_magnetic_atom": -95}, "ground_state": {"method": "r²SCAN", "program": "dft", "energy_above_hull_meV_per_atom": 0, "magnetic_order": "antiferromagnetic"}, "notes_on_the_results": {"notes": ["In the calculated order, spins are parallel out to 3.38 Å, and opposed in 1/3 of the Gd1–Gd2 pairs at 3.58 Å and in 2/3 of the Gd2–Gd2 pairs at 4.62 Å. An element's sites are numbered as they come in the structure. The real crystal's pattern can be another.", "It isn't an altermagnet, since a translation takes one spin's atoms to the other's, which makes the two spins' bands the same at every k-point. Of the orders that were searched, the best altermagnet lies 95 meV per Gd higher. That compares the best order of each sort on the structure and k-points of the search's rougher runs, and so leaves out what each gains by relaxing.", "The remaining notes are on the crystal's structure and ground state.", "In its magnetic order, a distortion strains the crystal by up to 1.0% and shifts atoms by up to 0.04 Å, which is averaged out in the structure that is given."]}}